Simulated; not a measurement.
{"material": "amorphous Sn₅₇In₂₂Zn₁₁Ga₁₀ oxide", "nominal_atomic_percent": {"Ga": 3.66, "In": 8.06, "O": 63.37, "Sn": 20.88, "Zn": 4.03}, "how_its_cells_were_made": "The learned potential PET-MAD-S 1.6 cooled 6 melts of about 101 atoms (starting temperature 3500 to 3600 K) at 76 to 80 K/ps, with its pressure corrected to DFT's, to 45% of their starting temperature, and then to 300 K in a few ps. VASP, in r²SCAN+rVV10 without spin, then relaxed each glass's atoms and volume at 0 K. Springs kept the hot anions from pairing. So fast a quench leaves more disorder than a real glass has, and the composition may really crystallise or unmix.", "cell": "Number 5 of 6. One cell's values scatter about the glass's.", "atoms_in_the_cell": {"Ga": 4, "In": 8, "O": 64, "Sn": 21, "Zn": 4}, "structure": {"method": "A learned potential's quench, last relaxed in r²SCAN+rVV10 by our DFT code.", "cubic_cell_side_angstrom": 10.783, "positions_angstrom": {"Ga": [[7.65, 7.22, 5.69], [9.8, 9.26, 6.37], [5.66, 6.76, 10.38], [3.9, 0.36, 4.52]], "In": [[8.61, 1.44, 8.32], [7.36, 3.95, 0.07], [9.41, 10.0, 3.46], [1.77, 0.61, 1.8], [5.03, 7.72, 7.37], [5.04, 3.0, 5.51], [6.17, 1.93, 2.5], [8.98, 7.99, 9.19]], "O": [[1.42, 7.1, 0.5], [4.17, 2.06, 3.71], [6.59, 8.71, 6.61], [3.47, 7.95, 5.88], [4.2, 5.89, 0.32], [6.44, 8.27, 1.55], [9.63, 3.07, 4.05], [2.32, 10.6, 5.3], [2.5, 2.69, 6.28], [5.48, 2.95, 0.64], [8.77, 4.63, 8.1], [8.41, 9.05, 5.04], [7.44, 0.9, 4.06], [2.74, 5.89, 7.48], [4.35, 7.18, 3.08], [7.89, 0.63, 6.65], [1.78, 8.74, 8.87], [3.58, 4.76, 2.26], [6.16, 3.74, 3.67], [0.82, 4.51, 2.8], [9.1, 5.9, 5.32], [1.38, 0.35, 7.57], [0.73, 8.48, 5.93], [7.11, 3.27, 6.11], [6.64, 5.63, 1.37], [9.76, 9.82, 8.17], [10.68, 1.65, 1.66], [2.22, 4.72, 9.89], [3.15, 10.22, 2.94], [10.27, 1.59, 9.63], [8.99, 7.52, 7.15], [0.78, 5.49, 5.52], [3.66, 4.75, 4.72], [4.01, 9.73, 7.8], [0.53, 9.78, 2.52], [5.21, 9.69, 4.34], [4.78, 3.93, 7.35], [4.13, 7.5, 9.25], [6.79, 8.2, 9.73], [1.73, 7.05, 3.54], [7.86, 0.34, 10.01], [5.68, 0.05, 1.73], [10.27, 0.08, 5.2], [8.35, 10.2, 1.7], [6.43, 5.33, 9.52], [5.1, 0.91, 5.9], [2.55, 2.56, 1.47], [10.34, 9.87, 10.78], [7.03, 2.73, 8.99], [5.24, 10.65, 9.96], [3.75, 8.57, 0.87], [9.51, 4.06, 0.2], [6.95, 6.81, 3.86], [2.2, 0.06, 10.5], [6.34, 6.15, 6.65], [3.62, 2.63, 9.4], [9.1, 7.43, 0.4], [9.74, 7.75, 3.0], [9.99, 2.24, 6.71], [0.03, 6.66, 8.75], [8.06, 2.35, 1.48], [1.41, 1.85, 3.9], [9.1, 5.29, 2.56], [0.68, 4.12, 7.89]], "Sn": [[2.76, 3.8, 7.94], [6.76, 9.83, 0.26], [6.77, 4.46, 7.71], [10.51, 6.0, 3.83], [5.53, 5.5, 3.15], [8.05, 6.97, 2.06], [0.92, 1.46, 5.84], [2.52, 3.39, 3.37], [3.65, 3.8, 0.31], [6.64, 10.37, 5.56], [3.6, 9.53, 9.8], [9.27, 0.8, 0.58], [2.58, 6.27, 5.43], [8.53, 2.12, 5.31], [1.95, 6.65, 9.3], [2.29, 9.38, 6.88], [2.92, 6.73, 1.72], [10.16, 5.63, 7.09], [0.57, 10.6, 9.27], [9.87, 3.46, 2.13], [4.84, 9.15, 2.5]], "Zn": [[10.47, 3.78, 9.42], [5.37, 1.77, 9.57], [10.74, 8.33, 1.17], [1.58, 9.13, 4.0]]}}, "density": {"method": "The volume that VASP's r²SCAN+rVV10 gave after the learned potential's quench.", "known_error": "It was 4% from the measured density (root mean square) in 45 oxide glasses and dense films.", "g_per_cm3": 6.59}, "thermal_conductivity": {"method": "Calculated by the harmonic theory of Allen and Feldman, in r²SCAN+rVV10 without spin, by our plane-wave PAW DFT code. That relaxed the cell's atoms again at its volume, to 0.003 eV/Å, and found its force constants by perturbation theory, at 500 eV and Γ. They were interpolated to 4×4×4 wavevectors, with the long-ranged forces of the Born charges. A mode's diffusivity sums its couplings to the others by the heat flux, and we gave that sum's delta function a Gaussian's standard deviation of 1 meV, which is four spacings of the lower half of the modes. The modes have Bose–Einstein statistics, and the structure is frozen at every temperature. Anharmonicity, the long free paths of sound waves, any electrons' heat and a film's interfaces are left out.", "known_error": "It usually reads low, and it failed its check on films. For about 55 bulk oxide glasses at room temperature, it gave a median 0.8 of the measured value, and 0.65 to 1.1 for eight in ten. About a quarter of those were measured as diffusivities, which we multiplied by our own heat capacities. For 19 oxide and nitride films the median was 0.8 too, but that range was 0.5 to 1.6, and it predicted the changes between one laboratory's films no better than assuming none. In–Zn and In–Ga–Zn oxides read 0.45 to 0.75, and no oxide of Hf or Zr could be checked. Other temperatures are nearly unchecked, and the cold values can be much lower still, as Si₃N₄'s was at 100 K.", "at_300_k_w_per_m_k": 0.872, "along_x_y_and_z_at_300_k_w_per_m_k": [0.884, 0.783, 0.948], "by_temperature_w_per_m_k": {"100 K": 0.467, "150 K": 0.629, "200 K": 0.741, "250 K": 0.818, "300 K": 0.872, "400 K": 0.936, "500 K": 0.972, "600 K": 0.992}}, "dielectric_response": {"method": "Perturbation theory in r²SCAN+rVV10 by our DFT code, on a shifted 2×2×2 mesh, with the ions' part from the harmonic modes at Γ. One soft mode can dominate that part in a cell.", "known_error": "These weren't themselves checked against measurements. In 356 oxide cells both constants were a median 2% above those of a method in VASP, whose static constant erred by about 25% against measured oxides. That one was 1.6 to 1.8 times too high for five of nine films with much La or Zr, and only 0.4 to 0.6 of the four highest measured constants, those of Nb₂O₅, SrTa₂O₆, LaLuO₃ and a bismuth borate.", "electronic_dielectric_constant": 4.35, "static_dielectric_constant": 17.1, "mean_born_charges_e": {"Ga": 3.19, "In": 3.41, "O": -2.1, "Sn": 4.07, "Zn": 2.24}}, "run_times": ["r²SCAN+rVV10 relaxation, perturbation theory with a field and Allen–Feldman sums in our DFT code (101 atoms): 692 s on 16 vCPUs (AMD EPYC)."]}